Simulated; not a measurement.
{"material": "amorphous Si₅₁Sr₃₄Al₁₅ oxide", "nominal_atomic_percent": {"Al": 5.8, "O": 61.32, "Si": 19.73, "Sr": 13.15}, "how_its_cells_were_made": "The learned potential PET-MAD-S 1.6 cooled 6 melts of about 102 atoms (starting temperature 4000 to 4200 K) at 87 to 93 K/ps, with its pressure corrected to DFT's, to 45% of their starting temperature, and then to 300 K in a few ps. VASP, in r²SCAN+rVV10 without spin, then relaxed each glass's atoms and volume at 0 K. Springs kept the hot anions from pairing. So fast a quench leaves more disorder than a real glass has, and the composition may really crystallise or unmix.", "cell": "Number 3 of 6. One cell's values scatter about the glass's.", "atoms_in_the_cell": {"Al": 6, "O": 63, "Si": 20, "Sr": 14}, "structure": {"method": "A learned potential's quench, last relaxed in r²SCAN+rVV10 by our DFT code.", "cubic_cell_side_angstrom": 11.395, "positions_angstrom": {"Al": [[10.17, 3.86, 7.26], [6.06, 0.33, 8.01], [8.7, 6.72, 8.21], [3.74, 5.83, 7.28], [0.78, 9.71, 9.4], [10.42, 5.3, 9.91]], "O": [[3.69, 4.03, 8.23], [9.3, 0.43, 5.8], [7.3, 1.45, 7.51], [4.23, 2.35, 1.62], [5.52, 5.86, 7.57], [8.7, 6.34, 4.45], [0.03, 9.57, 7.81], [2.35, 9.05, 9.54], [11.21, 0.38, 1.0], [4.3, 2.24, 10.24], [3.02, 4.29, 10.9], [5.74, 4.04, 2.96], [6.68, 2.9, 0.71], [2.47, 6.9, 11.0], [7.95, 7.12, 6.7], [9.91, 5.42, 8.2], [4.76, 0.12, 0.44], [9.18, 1.25, 10.31], [6.67, 10.73, 9.28], [3.64, 8.89, 1.79], [0.72, 11.39, 9.87], [0.42, 1.36, 5.26], [5.38, 4.75, 10.07], [1.36, 5.23, 1.18], [8.41, 7.45, 2.05], [1.09, 10.13, 2.57], [4.19, 7.63, 6.48], [2.39, 6.97, 3.2], [11.39, 10.19, 5.3], [3.41, 5.2, 5.67], [10.41, 2.67, 8.49], [10.46, 7.77, 5.99], [2.71, 6.61, 8.45], [8.81, 4.89, 2.26], [9.1, 8.31, 8.84], [8.48, 8.91, 11.3], [9.59, 3.95, 10.69], [10.85, 6.49, 2.92], [4.67, 7.88, 9.81], [7.39, 6.23, 9.31], [10.41, 3.04, 3.8], [10.27, 0.17, 3.4], [6.19, 3.34, 5.87], [0.16, 2.36, 10.89], [4.98, 6.92, 3.06], [7.06, 3.82, 8.4], [4.44, 0.92, 7.54], [1.63, 3.48, 4.04], [2.31, 1.12, 0.39], [9.75, 6.65, 10.79], [8.69, 3.48, 6.42], [8.33, 8.98, 4.81], [5.86, 10.58, 6.52], [0.07, 3.92, 6.09], [3.62, 8.99, 4.33], [11.08, 8.91, 10.55], [1.58, 8.22, 6.0], [6.61, 1.5, 2.88], [3.22, 10.12, 6.63], [0.7, 5.16, 9.98], [7.36, 10.0, 1.93], [4.13, 0.59, 4.9], [10.07, 9.48, 1.87]], "Si": [[3.71, 7.89, 3.05], [1.85, 5.38, 11.06], [4.35, 11.25, 6.29], [10.11, 2.51, 10.07], [11.06, 10.74, 2.24], [3.09, 7.63, 9.63], [0.15, 8.98, 6.33], [8.54, 9.0, 1.57], [6.28, 5.18, 8.78], [0.79, 0.89, 11.19], [3.17, 8.69, 5.88], [4.05, 3.79, 9.76], [9.64, 8.23, 10.37], [5.85, 2.69, 2.08], [10.66, 0.23, 4.99], [8.87, 7.66, 5.44], [9.27, 6.31, 2.89], [3.92, 1.46, 0.23], [7.25, 2.99, 7.01], [0.29, 2.94, 4.76]], "Sr": [[5.38, 9.22, 0.23], [1.02, 5.99, 4.93], [6.07, 8.49, 7.96], [8.07, 3.27, 4.02], [3.34, 4.73, 2.65], [7.29, 0.6, 0.18], [3.24, 11.11, 2.8], [0.94, 7.87, 1.48], [7.29, 11.01, 4.35], [7.42, 5.11, 0.34], [3.65, 2.84, 6.03], [10.97, 3.8, 1.66], [9.28, 11.37, 8.21], [5.84, 5.84, 4.99]]}}, "density": {"method": "The volume that VASP's r²SCAN+rVV10 gave after the learned potential's quench.", "known_error": "It was 4% from the measured density (root mean square) in 45 oxide glasses and dense films.", "g_per_cm3": 3.32}, "thermal_conductivity": {"method": "Calculated by the harmonic theory of Allen and Feldman, in r²SCAN+rVV10 without spin, by our plane-wave PAW DFT code. That relaxed the cell's atoms again at its volume, to 0.003 eV/Å, and found its force constants by perturbation theory, at 500 eV and Γ. They were interpolated to 4×4×4 wavevectors, with the long-ranged forces of the Born charges. A mode's diffusivity sums its couplings to the others by the heat flux, and we gave that sum's delta function a Gaussian's standard deviation of 1.2 meV, which is four spacings of the lower half of the modes. The modes have Bose–Einstein statistics, and the structure is frozen at every temperature. Anharmonicity, the long free paths of sound waves, any electrons' heat and a film's interfaces are left out.", "known_error": "It usually reads low, and it failed its check on films. For about 55 bulk oxide glasses at room temperature, it gave a median 0.8 of the measured value, and 0.65 to 1.1 for eight in ten. About a quarter of those were measured as diffusivities, which we multiplied by our own heat capacities. For 19 oxide and nitride films the median was 0.8 too, but that range was 0.5 to 1.6, and it predicted the changes between one laboratory's films no better than assuming none. In–Zn and In–Ga–Zn oxides read 0.45 to 0.75, and no oxide of Hf or Zr could be checked. Other temperatures are nearly unchecked, and the cold values can be much lower still, as Si₃N₄'s was at 100 K.", "cautions": ["Some of these results are doubtful; see the notes after them."], "at_300_k_w_per_m_k": 0.685, "along_x_y_and_z_at_300_k_w_per_m_k": [0.63, 0.741, 0.684], "by_temperature_w_per_m_k": {"100 K": 0.39, "150 K": 0.508, "200 K": 0.587, "250 K": 0.643, "300 K": 0.685, "400 K": 0.742, "500 K": 0.777, "600 K": 0.8}, "notes_on_the_results": {"cautions": ["In this cell, some interpolated modes away from Γ are imaginary, and are left out."]}}, "dielectric_response": {"method": "Perturbation theory in r²SCAN+rVV10 by our DFT code, on a shifted 2×2×2 mesh, with the ions' part from the harmonic modes at Γ. One soft mode can dominate that part in a cell.", "known_error": "These weren't themselves checked against measurements. In 356 oxide cells both constants were a median 2% above those of a method in VASP, whose static constant erred by about 25% against measured oxides. That one was 1.6 to 1.8 times too high for five of nine films with much La or Zr, and only 0.4 to 0.6 of the four highest measured constants, those of Nb₂O₅, SrTa₂O₆, LaLuO₃ and a bismuth borate.", "electronic_dielectric_constant": 2.59, "static_dielectric_constant": 9.48, "mean_born_charges_e": {"Al": 2.61, "O": -1.76, "Si": 3.05, "Sr": 2.42}}, "run_times": ["r²SCAN+rVV10 relaxation, perturbation theory with a field and Allen–Feldman sums in our DFT code (103 atoms): 538 s on 16 vCPUs (AMD EPYC)."]}